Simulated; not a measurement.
{"formula": "BaLaPt2Zn2", "space_group": "P-3m1", "property": "surface energy and work function", "of": {"face": "(0 0 0 1)", "termination": "half a plane of Ba, with Zn at 2.31 Å beneath it as cut"}, "method": {"name": "r²SCAN on a slab", "program": "dft", "known_error": "In our r²SCAN tests, work functions were 0.2 eV too low on average and up to 0.7 (37 faces of 16 crystals), and five elements' mean surface energies within 21% of measurement; compounds' are untested."}, "notes": ["The surface stress is rough: in our test on one face of a metal, it went from 0.8 to 1.9 N/m with the mesh and the thickness.", "The cut leaves half of one plane on each side, and a face that ends in a whole plane can have very different values.", "The cut breaks 17.4 Ba–Pt (3.55 Å) and 17.4 Ba–Zn (3.46 Å) bonds per nm², for the two new faces together.", "The slab is bare and stoichiometric. A learned potential (PET-OMat) chose its cut and starting positions, from which r²SCAN relaxed it. A reconstruction may have been missed, and no other thickness was tried.", "The values leave out spin–orbit coupling."], "values": {"surface_energy_J_per_m2": 0.76, "work_function_eV": 1.88, "tensile_surface_stress_averaged_over_directions_N_per_m": 0.5, "outer_atoms_move_out_from_slab_middle_A": {"Ba": -0.39}}, "structure": {"cell": {"a": 4.461, "c": 8.465}, "sites": [["Ba", "1a", 0, 0, 0], ["La", "1b", 0, 0, 0.5], ["Pt", "2d", "1/3", "2/3", 0.2879], ["Zn", "2d", "1/3", "2/3", 0.7275]], "relaxed_in": "r²SCAN", "starting_structure": "a calculated one from the Alexandria database", "slab": {"atoms": 24, "thickness_A": 16.9, "surface_cell": {"a": 4.46, "b": 7.73, "gamma": 90.0}}}, "ground_state": {"method": "r²SCAN", "program": "dft", "energy_above_hull_meV_per_atom": 2, "magnetic_order": "none"}, "notes_on_the_results": {"notes": ["Another cut of this face gives 0.78 J/m², as the mean of its two sides."]}, "run_times": {"this_property": ["The learned potential PET-OMat, first guess at the structure, which DFT may not use (6 atoms): 8 s on 4 vCPUs (Intel Xeon).", "The learned potential PET-OMat, screening and relaxations of candidate slabs, 3 runs (at most 112 atoms): from 32 s (1 face) to 2.5 min (12 faces) on 16 vCPUs, summing to 4.0 min.", "r²SCAN relaxation in a fixed cell, 6 runs (cell with vacuum): from 26 s (12 atoms, 81 k-points, 5 steps) to 2.1 min (48 atoms, 18 k-points, 6 steps) on 16 vCPUs, summing to 7.3 min.", "r²SCAN single point, 4 runs: from 25 s (6 atoms, 1,352 k-points) to 2.0 min (6 atoms, 1,547 k-points) on 4 vCPUs (Intel Xeon), summing to 5.3 min.", "r²SCAN single point, 7 runs: from 33 s (12 atoms, 728 k-points) to 2.8 min (24 atoms, 78 k-points, cell with vacuum) on 16 vCPUs (Intel Xeon), summing to 8.4 min.", "Together these used 5.6 vCPU-hours.", "These runs were for 6 cuts of its faces together."]}}